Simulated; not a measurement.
{"formula": "CuInO2", "space_group": "R-3m", "property": "the optical frequencies, with the atoms that move in each", "method": {"name": "lattice dynamics at Γ, starting from the crystal as relaxed in r²SCAN", "program": "our DFT code", "run_in": "r²SCAN", "as_run": ["Our DFT code calculated the vibrations at Γ by perturbation theory in r²SCAN, for the relaxed crystal."], "in_general": "The harmonic frequencies at the zone centre of the primitive cell are calculated in the ground state's own method and magnetic order, for a metal or an insulator. They leave out the longitudinal shift, anharmonicity and the rest of the zone, so they can't show that a crystal is stable. Against 15 or more crystals' measurements, r²SCAN's and HSE06's highest frequency was typically 2 or 3% off, more if soft. Our DFT code gives the force constants, or VASP the forces on displaced atoms, from which our own scripts take them. The scripts impose the crystal's symmetry and the acoustic sum rule, and find the modes."}, "notes": ["Our DFT code calculated the vibrations at Γ by perturbation theory in r²SCAN, for the relaxed crystal."], "values": {"lowest_optical_vibration_at_Γ_in_cm⁻¹": 128, "highest_vibration_at_Γ_without_the_longitudinal_shift_in_cm⁻¹": 671}, "structure": {"cell": {"a": 3.307, "c": 17.317}, "sites": [["Cu", "3a", 0, 0, 0], ["In", "3b", 0, 0, 0.5], ["O", "6c", 0, 0, 0.1056]], "relaxed_in": "r²SCAN", "starting_structure": "a measured one from the Crystallography Open Database"}, "notes_on_the_results": {"notes": ["Optical vibrations at Γ in cm⁻¹, each with the element that has the largest share of its kinetic energy: 128 (×2, 68% Cu), 271 (48% Cu), 346 (×2, 100% O), 379 (×2, 83% O), 616 (77% O), 671 (100% O). In a polar crystal these are the transverse frequencies.", "Each element's frequency in cm⁻¹, if one of its atoms moved in every primitive cell, all in step, with the other atoms held, as a root mean square over sites and directions: Cu 220, In 174 and O 452. That leaves out the forces between an atom and its own copies, the nearest 3.3 Å away, so an atom that moved alone could be far faster. The root mean square of all the frequencies at Γ, with the three acoustic ones as zero, is 349 cm⁻¹."]}, "run_times": {"this_calculation": ["Our DFT code, r²SCAN DFPT Γ-point phonons with their ground state (4 atoms, 500 k-points): 28 s on 16 vCPUs (AMD EPYC)."]}}